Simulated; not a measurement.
{"material": "amorphous SiO₂/largely crystalline HfO₂ with an oxide layer of 75% Li and 25% Y", "family": "dipole layers between amorphous silica and largely crystalline hafnia", "design": {"dopant": "Y", "codopant": "Li", "share": 75}, "added_cations_1e14_per_cm2": {"Li": 5.44, "Y": 1.81}, "method": "Learned potentials made this structure. NEP89 quenched the two films, and PET-MAD relaxed them, and then, with every mass set to 25 u, melted the middle of the stack at 5000 K, held it at 3200 K for 4.5 ps, cooled it to 1400 K in 9 ps and then to 100 K, and relaxed it. r²SCAN at 500 eV (PAW, Γ point, dipole correction) then relaxed it for up to 12 steps, towards 0.12 eV/Å. Atoms tagged 0 stayed where the potentials put them, and those tagged 2 moved as one body. The undoped stacks' and crystalline oxides' values were calculated beforehand in the DFT code, with the same PAW files. A threshold shift is the vacuum step of a blank, which is the same stack with a layer of HfO₂, less this stack's.", "check_against_measurements": "This method missed its check: for six elements, differences between mean shifts were 0.32 V off, where 0.25 was allowed and predicting no change gives 0.44. That supports a large change's direction, and not its size. The other quantities are unchecked. No measured shift was compared for Li. Measured with Y alone, in other stacks: −0.14 V for 0.1 nm of its oxide, and −0.22 V for 0.7 nm (Zheng et al., IEEE Transactions on Electron Devices, 2022).", "limits": "There is no silicon channel, gate metal or fixed charge, and the layer was put at the interface by hand. The potentials have no explicit long-range electrostatics. PET-MAD's energies favour large dipoles more than r²SCAN's do, so it probably exaggerates differences between layers. The slab's free faces can set its gap. The melt's height is fixed by an assumed volume for each oxide, which the added thickness mostly repeats.", "note": "This is one small glass. Its step scatters from glass to glass by 0.6 to 1.2 V, depending on the layer, so only the mean of many is a prediction. A state's shares are as the DFT code divides it among the atoms, and another division would give other shares.", "zero_of_the_shifts": "The blank only adds HfO₂ to HfO₂, which should shift nothing, yet its vacuum step lies 0.26 ± 0.05 V from that of the stack with no layer, for an unknown cause. So the zero of these shifts is unsure by about that much, and those from the blank were mostly more negative than the measured ones.", "threshold_shift_of_all_cells_V": {"mean": -0.751, "standard_error": 0.082, "cells": 127, "mean_from_the_stack_with_no_layer": -0.49}, "r2SCAN": {"vacuum_step_hafnia_less_silica_eV": -2.534, "slab_gap_eV": 3.047, "highest_filled_state_shares": {"O": 0.92, "Si": 0.04, "Hf": 0.0, "Li": 0.03, "Y": 0.0}, "lowest_empty_state_shares": {"O": 0.48, "Si": 0.0, "Hf": 0.51, "Li": 0.0, "Y": 0.0}, "threshold_shift_V": 0.859, "largest_force_left_eV_per_angstrom": 0.048, "dopants": {"Li": {"effective_coordination_number": 2.8, "oxygen_bond_angstrom": 1.915, "share_of_its_oxygens_on_Si": 0.64, "share_of_its_oxygens_on_Hf": 0.79}, "Y": {"effective_coordination_number": 5.89, "oxygen_bond_angstrom": 2.281, "share_of_its_oxygens_on_Si": 0.23, "share_of_its_oxygens_on_Hf": 0.85}}, "Si_O_Si_bridges": 39, "oxygens_on_one_Si": 19, "O_O_bonds": 0}, "structure_from_the_learned_potentials": {"cell_angstrom": [10.5, 10.5, 28.0], "elements": "O O O Si O O O Si Si Si O O O O Si O O O O O O O O O O Si Si O O O Si Si O Si O O Si O O O Si Si Si O Si O O Si O O O O O O O O Si O Si O O Si Si O Si O Si Si O Si O O O Hf O O Hf O O Hf O O O Hf O O Hf Hf Hf O O Hf Hf O O O Hf Hf O O O O O O O Hf O Hf Hf Hf O O O O O O O Hf O O Hf O O Hf O Hf O O O Hf Hf O Hf O O O O O O O O Hf Hf O Li O O Li O O Li Li Y Li Li Y O O", "tags": "10011101101011011000001010011010111000100000101001110010001011000011011122122111111212222111221121222212211112121222111122112111111121211222212111111111111111", "positions_angstrom": [[9.767, 9.39, 12.782], [8.244, 7.063, 5.162], [1.873, 1.411, 6.981], [2.994, 4.047, 11.879], [1.409, 4.489, 11.926], [1.985, 6.248, 10.244], [1.326, 9.439, 7.25], [6.598, 7.092, 12.956], [0.217, 2.987, 9.398], [7.905, 9.722, 8.457], [4.148, 4.62, 16.202], [9.821, 8.393, 6.44], [5.358, 6.953, 14.07], [2.8, 2.437, 12.094], [4.308, 3.884, 6.37], [4.756, 10.242, 11.096], [3.916, 4.1, 10.499], [9.495, 9.501, 8.787], [7.973, 9.884, 5.247], [5.726, 4.216, 5.647], [7.394, 2.097, 5.514], [3.8, 10.243, 7.475], [7.122, 5.23, 15.09], [7.485, 3.846, 7.564], [7.42, 5.723, 9.418], [7.238, 3.66, 5.951], [0.405, 1.994, 6.73], [0.444, 1.999, 10.725], [7.079, 5.753, 12.269], [1.698, 5.361, 7.717], [6.238, 9.569, 11.209], [2.68, 9.256, 8.098], [1.794, 3.421, 9.147], [3.243, 9.595, 11.11], [9.136, 3.758, 14.311], [7.784, 0.582, 7.577], [1.443, 4.853, 6.187], [3.001, 4.612, 5.676], [3.8, 5.046, 12.818], [8.394, 4.509, 5.172], [8.338, 4.94, 8.422], [3.43, 1.327, 7.371], [1.965, 6.646, 8.656], [0.536, 7.417, 8.713], [8.293, 9.51, 13.344], [4.382, 4.26, 7.974], [9.584, 4.156, 9.374], [0.031, 8.687, 7.843], [7.431, 8.528, 7.419], [2.534, 9.644, 9.651], [1.328, 6.944, 12.85], [7.724, 8.008, 13.694], [0.649, 3.451, 6.094], [0.347, 5.81, 5.383], [6.999, 9.72, 9.78], [4.195, 2.248, 6.283], [9.213, 5.822, 5.698], [9.158, 5.789, 7.325], [2.428, 4.829, 15.859], [9.852, 1.128, 5.85], [9.844, 6.046, 11.441], [1.464, 1.514, 11.916], [8.248, 0.815, 6.023], [3.086, 7.684, 8.038], [8.273, 8.459, 6.004], [10.147, 2.132, 8.126], [0.902, 6.04, 11.539], [3.436, 3.463, 9.101], [3.798, 1.894, 8.843], [7.984, 3.939, 15.467], [2.11, 10.489, 11.949], [6.124, 8.006, 11.641], [9.201, 1.111, 20.562], [5.278, 9.948, 21.263], [5.378, 2.735, 18.924], [4.004, 2.805, 22.46], [5.477, 6.268, 20.95], [8.713, 9.037, 17.885], [9.574, 7.994, 20.155], [0.165, 4.121, 17.728], [0.235, 2.243, 16.476], [0.341, 8.138, 15.924], [2.569, 6.248, 15.109], [2.897, 7.831, 22.207], [6.129, 4.638, 17.606], [1.109, 4.481, 20.767], [5.371, 2.735, 20.92], [7.831, 1.068, 22.098], [0.44, 6.477, 20.75], [5.992, 9.253, 15.99], [3.037, 8.835, 14.237], [3.81, 9.558, 15.854], [2.657, 4.484, 22.07], [3.458, 9.786, 22.655], [8.859, 3.989, 20.146], [7.253, 6.853, 19.897], [0.039, 2.679, 21.027], [1.512, 1.001, 17.579], [6.077, 8.217, 21.752], [6.926, 6.056, 22.448], [3.864, 4.388, 20.424], [6.392, 4.454, 20.543], [8.318, 10.421, 14.698], [8.791, 9.589, 22.061], [1.203, 8.426, 21.297], [5.64, 6.079, 16.072], [6.975, 0.553, 17.628], [0.459, 2.966, 14.68], [7.714, 5.272, 18.618], [8.052, 7.69, 21.622], [3.41, 8.134, 11.694], [9.2, 2.738, 22.58], [3.138, 9.816, 17.849], [1.526, 2.814, 22.632], [1.628, 6.24, 22.511], [1.181, 0.822, 21.092], [5.48, 9.308, 19.172], [6.831, 8.775, 17.749], [0.646, 1.481, 13.332], [4.581, 6.185, 18.872], [10.289, 9.918, 20.499], [3.931, 7.858, 20.549], [3.082, 2.192, 17.834], [3.334, 6.965, 13.33], [6.215, 0.125, 22.838], [4.168, 4.214, 18.295], [7.135, 6.852, 17.27], [0.478, 2.527, 18.949], [0.513, 9.95, 18.605], [3.442, 7.847, 18.578], [6.796, 0.703, 15.684], [8.673, 4.102, 17.01], [7.963, 4.382, 21.945], [1.935, 0.208, 15.78], [6.494, 1.007, 20.534], [2.176, 4.711, 17.576], [7.051, 2.632, 15.473], [6.725, 2.821, 22.428], [9.356, 6.114, 21.958], [3.881, 1.009, 20.584], [4.082, 6.096, 22.469], [10.38, 8.004, 17.785], [2.757, 1.204, 22.231], [2.402, 3.448, 14.91], [8.737, 5.003, 12.604], [1.565, 7.27, 18.894], [4.732, 0.908, 15.817], [8.282, 6.591, 10.766], [9.853, 5.928, 18.478], [4.23, 7.669, 16.734], [4.01, 2.62, 15.405], [7.893, 1.361, 19.024], [4.784, 0.833, 18.3], [6.117, 5.289, 10.649], [0.664, 6.561, 14.839], [0.916, 9.562, 14.106], [7.161, 10.25, 12.369], [0.614, 4.819, 15.784]]}, "structure_after_r2SCAN": {"cell_angstrom": [10.5, 10.5, 28.0], "elements": "O O O Si O O O Si Si Si O O O O Si O O O O O O O O O O Si Si O O O Si Si O Si O O Si O O O Si Si Si O Si O O Si O O O O O O O O Si O Si O O Si Si O Si O Si Si O Si O O O Hf O O Hf O O Hf O O O Hf O O Hf Hf Hf O O Hf Hf O O O Hf Hf O O O O O O O Hf O Hf Hf Hf O O O O O O O Hf O O Hf O O Hf O Hf O O O Hf Hf O Hf O O O O O O O O Hf Hf O Li O O Li O O Li Li Y Li Li Y O O", "tags": "10011101101011011000001010011010111000100000101001110010001011000011011122122111111212222111221121222212211112121222111122112111111121211222212111111111111111", "positions_angstrom": [[9.924, 9.688, 12.694], [8.244, 7.063, 5.162], [1.873, 1.411, 6.981], [3.087, 4.243, 11.871], [1.486, 4.64, 12.091], [2.038, 6.268, 10.25], [1.326, 9.439, 7.25], [6.751, 7.354, 12.916], [0.22, 3.029, 9.373], [7.905, 9.722, 8.457], [4.415, 5.075, 16.114], [9.821, 8.393, 6.44], [5.512, 7.241, 14.027], [2.889, 2.632, 12.117], [4.308, 3.884, 6.37], [4.786, 10.473, 11.077], [3.933, 4.185, 10.456], [9.495, 9.501, 8.787], [7.973, 9.884, 5.247], [5.726, 4.216, 5.647], [7.394, 2.097, 5.514], [3.8, 10.243, 7.475], [7.381, 5.685, 15.025], [7.485, 3.846, 7.564], [7.439, 5.755, 9.412], [7.238, 3.66, 5.951], [0.405, 1.994, 6.73], [0.46, 2.139, 10.761], [7.207, 6.016, 12.214], [1.698, 5.361, 7.717], [6.264, 9.785, 11.195], [2.68, 9.256, 8.098], [1.806, 3.442, 9.141], [3.278, 9.81, 11.042], [9.39, 4.191, 14.248], [7.784, 0.582, 7.577], [1.443, 4.853, 6.187], [3.001, 4.612, 5.676], [3.927, 5.325, 12.695], [8.394, 4.509, 5.172], [8.338, 4.94, 8.422], [3.43, 1.327, 7.371], [1.965, 6.646, 8.656], [0.536, 7.417, 8.713], [8.442, 9.8, 13.234], [4.382, 4.26, 7.974], [9.586, 4.188, 9.363], [0.031, 8.687, 7.843], [7.431, 8.528, 7.419], [2.522, 9.768, 9.616], [1.472, 7.13, 12.831], [7.886, 8.297, 13.605], [0.649, 3.451, 6.094], [0.347, 5.81, 5.383], [6.993, 9.797, 9.758], [4.195, 2.248, 6.283], [9.213, 5.822, 5.698], [9.158, 5.789, 7.325], [2.682, 5.25, 15.79], [9.852, 1.128, 5.85], [9.946, 6.188, 11.444], [1.536, 1.727, 11.913], [8.248, 0.815, 6.023], [3.086, 7.684, 8.038], [8.273, 8.459, 6.004], [10.147, 2.132, 8.126], [0.996, 6.182, 11.578], [3.447, 3.47, 9.094], [3.798, 1.894, 8.843], [8.23, 4.381, 15.388], [2.176, 10.709, 11.906], [6.121, 8.249, 11.681], [9.512, 1.613, 20.45], [5.588, 10.45, 21.151], [5.657, 3.209, 18.814], [4.314, 3.307, 22.348], [5.787, 6.77, 20.838], [8.998, 9.536, 17.837], [9.889, 8.488, 20.05], [0.422, 4.569, 17.605], [0.514, 2.702, 16.335], [0.548, 8.549, 15.838], [2.794, 6.678, 15.062], [3.207, 8.332, 22.095], [6.405, 5.115, 17.517], [1.42, 4.983, 20.655], [5.681, 3.237, 20.808], [8.141, 1.57, 21.986], [0.75, 6.979, 20.638], [6.221, 9.688, 15.902], [3.235, 9.187, 14.114], [4.027, 9.988, 15.697], [2.967, 4.986, 21.958], [3.768, 10.287, 22.543], [9.18, 4.498, 20.047], [7.556, 7.364, 19.785], [0.349, 3.181, 20.915], [1.779, 1.471, 17.442], [6.387, 8.718, 21.64], [7.236, 6.558, 22.335], [4.174, 4.89, 20.312], [6.702, 4.956, 20.431], [8.483, 10.752, 14.562], [9.101, 10.091, 21.948], [1.513, 8.928, 21.185], [5.889, 6.552, 16.008], [7.237, 1.022, 17.464], [0.737, 3.42, 14.515], [7.994, 5.786, 18.487], [8.362, 8.192, 21.51], [3.445, 8.333, 11.574], [9.51, 3.24, 22.468], [3.434, 10.284, 17.738], [1.836, 3.316, 22.52], [1.938, 6.741, 22.399], [1.491, 1.324, 20.98], [5.776, 9.802, 19.06], [7.122, 9.271, 17.641], [0.773, 1.751, 13.359], [4.887, 6.682, 18.749], [10.599, 10.42, 20.386], [4.241, 8.36, 20.436], [3.353, 2.644, 17.703], [3.498, 7.265, 13.242], [6.525, 0.627, 22.726], [4.448, 4.689, 18.198], [7.424, 7.339, 17.165], [0.762, 2.989, 18.832], [0.81, 10.425, 18.5], [3.727, 8.346, 18.467], [7.009, 1.142, 15.519], [8.921, 4.549, 16.921], [8.274, 4.884, 21.833], [2.174, 0.586, 15.68], [6.804, 1.509, 20.421], [2.439, 5.148, 17.494], [7.297, 3.074, 15.357], [7.035, 3.322, 22.316], [9.666, 6.616, 21.846], [4.191, 1.511, 20.472], [4.392, 6.598, 22.357], [10.644, 8.468, 17.71], [3.067, 1.706, 22.119], [2.673, 3.862, 14.856], [8.846, 5.256, 12.633], [1.856, 7.75, 18.802], [4.966, 1.347, 15.638], [8.399, 6.644, 10.676], [10.125, 6.412, 18.335], [4.446, 8.116, 16.612], [4.331, 3.107, 15.239], [8.196, 1.838, 18.864], [5.057, 1.314, 18.156], [6.162, 5.446, 10.678], [0.875, 6.941, 14.768], [1.07, 9.922, 14.046], [7.252, 10.497, 12.286], [0.87, 5.244, 15.687]]}, "run_times": ["melt and quench of 2 cells with the learned potential PET-MAD, 64 runs (158 atoms): 1,985 to 5,179 s each on 4 vCPUs (AMD EPYC, Intel Xeon).", "r²SCAN relaxation, 127 runs (158 atoms): 90 to 595 s each on 16 vCPUs (AMD EPYC, Intel Xeon).", "HSE06 single point, 4 runs (158 atoms): 403 to 1,016 s each on 16 vCPUs (AMD EPYC, Intel Xeon)."]}